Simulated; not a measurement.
{"reaction": "SnMe(NH2)3 → Sn(NH2)3 + Me", "what": "Loss of Me from triamido(methyl)tin as a radical, in the gas", "ligands": {"Me": "methyl", "NH2": "amido"}, "about": "Each species is calculated as one uncharged molecule in vacuum, in its lowest form found, whatever its form in a real solid, liquid or vapour. Molecules are chosen to fill series, and some have never been made.", "series": ["Loss of Me from MMe(NH2)3 as a radical, in the gas", "Loss of X from Sn(NH2)3X as a radical, in the gas", "Loss of Me from SnMeZ3 as a radical, in the gas", "Loss of Me from SnMeₙ(NH2)₄₋ₙ as a radical, in the gas"], "method": {"program": "The DFT code, in Gaussian basis sets, with all electrons and scalar relativity (X2C).", "structures": "Shapes, conformers and spins were searched with the learned potential OrbMol-v2. The lowest few of each spin were then relaxed in PBE0-D3(BJ), which also gave the harmonic vibrations. That used x2c-TZVPPall on C and H, and the energies' basis on other atoms.", "energies": "Single points on those structures, each with a search for lower electronic states, in x2c-TZVPPall (quadruple zeta from K on) with added diffuse functions, and with no counterpoise correction. Open shells are unrestricted, and so is a singlet where that lowers it. Each species has the spin that is lowest in ωB97M-V, which is the main method. ωB97M(2) is a double hybrid.", "CCSD(T)": "On restricted Hartree–Fock orbitals, in x2c-TZVPPall, plus MP2's change on going to x2c-QZVPPall with added diffuse functions. Hf to Hg instead have cc-pwCVTZ-PP and cc-pwCVQZ-PP, with core potentials. The valence is correlated, with any shells just under it, and the rest is frozen. It isn't extrapolated to a complete basis.", "thermal_terms": "An ideal gas at 1 bar, of rigid rotors with PBE0-D3(BJ)'s unscaled harmonic vibrations. The entropy of modes under about 100 cm⁻¹ is damped by Grimme's formula. Only one conformer counts, so entropies and free energies of floppy molecules are rough. All the methods share these terms, and the spin–orbit shift.", "charges_and_bond_orders": "Intrinsic charges and spin populations come from the DFT code's own form of intrinsic atomic orbitals, and bond orders are Wiberg–Mayer indices in similar orbitals.", "spin_orbit_coupling": "Its shift is that of self-consistent two-component PBE0, in a triple-zeta basis with spin–orbit core potentials on heavy atoms. A light degenerate radical has its first-order lowering instead, and a free F, Cl or Br atom has its hydride's shift plus that lowering (an atom's from the DFT code's built-in PBE atom)."}, "check_against_measurements": "On 36 measured main-group bond enthalpies (nearly all to H, halogens or alkyls, and none of them to Ga or In), ωB97M-V is off by a mean of 10 kJ/mol (3.1%), and passes the marks that were set beforehand. Its changes between like molecules are 18% off, and 40 of the 40 clear ones have the right sign. The other methods' mean errors are PBE0-D3(BJ) 4.7% on 39, r²SCAN-D4 5.4% on 39, ωB97M(2) 3.3%, CCSD(T) 3.3% on 38. Cases that the two ωB97M functionals were probably fitted to don't count for those.", "check_of_the_search": "Of 139 random reactions that were searched again, with 2.5 times the effort and other random starts, 0 of 263 species and 2 of 32 saddles came out over 4 kJ/mol lower. The largest fall in a barrier was 41 kJ/mol (13%). The reaction enthalpies moved by a mean of 0.1 kJ/mol (0.04%). That leaves out 1 whose repeat hadn't ended.", "products_less_reactants": {"enthalpy_at_298_K_kJ_per_mol": {"ωB97M-V": 275.1, "PBE0-D3(BJ)": 260.6, "r²SCAN-D4": 235.5, "ωB97M(2)": 280.4, "CCSD(T)": 276.7}, "agreement": "The 5 values agree on its sign. They span 45 kJ/mol, or 16% of ωB97M-V's.", "its_parts_kJ_per_mol": {"ωB97M-V electronic energy": 289.5, "spin–orbit shift": -0.1, "PBE0-D3(BJ) zero-point energy": -18.0, "heating to 298 K": 3.6}, "PBE0-D3(BJ)_entropy_at_298_K_J_per_mol_K": 148, "ωB97M-V_Gibbs_energy_at_1_bar_kJ_per_mol": {"298 K": 231, "500 K": 200, "700 K": 168}, "D3(BJ)_dispersion's_part_of_PBE0's_value_kJ_per_mol": 6.7}, "the_broken_bond_in_PBE0-D3(BJ)": {"ligand": "Me", "distances_Å": {"Sn–C": 2.133}, "bond_order": 0.84, "relaxed_force_constant_N_per_m": 219, "ligand's_intrinsic_charge_e": -0.28, "ligand's_Bader_charge_e": -0.36, "electronic_energy_to_part_the_unrelaxed_fragments_kJ_per_mol": 325, "their_relaxation_afterwards_kJ_per_mol": {"the rest": -20, "the ligand": -31}}, "ceilings_on_the_rate": {"method": "A rough ceiling, as no path was searched: the equilibrium constant, times the rate at which the two products would rejoin if every collision of hard spheres 5 Å across did so, and at most kT/h. A barrier to rejoining, a change of spin or the need to line up makes the real rate lower, perhaps by powers of ten. It's the forward rate alone, in the high-pressure limit, so a small molecule at a reactor's pressure can be far slower, and a surface far faster. The rates aren't checked against measurements, and an error of 10 kJ/mol changes one 8-fold at 300 °C. The methods share their entropies, whose error can be tenfold too, and isn't in the spread.", "200 °C": {"log10_of_the_rate_per_s": {"ωB97M-V": -12.5, "PBE0-D3(BJ)": -10.9, "r²SCAN-D4": -8.1, "ωB97M(2)": -13.1, "CCSD(T)": -12.7}, "spread_across_methods_in_powers_of_ten": 5.0, "in_ωB97M-V": {"set_by": "the products' parting", "ΔH_kJ_per_mol": 275, "log10_of_the_prefactor_of_exp(−ΔH/RT)_per_s": 17.8}}, "300 °C": {"log10_of_the_rate_per_s": {"ωB97M-V": -7.2, "PBE0-D3(BJ)": -5.9, "r²SCAN-D4": -3.6, "ωB97M(2)": -7.7, "CCSD(T)": -7.3}, "spread_across_methods_in_powers_of_ten": 4.1, "in_ωB97M-V": {"set_by": "the products' parting", "ΔH_kJ_per_mol": 274, "log10_of_the_prefactor_of_exp(−ΔH/RT)_per_s": 17.8}}, "400 °C": {"log10_of_the_rate_per_s": {"ωB97M-V": -3.5, "PBE0-D3(BJ)": -2.3, "r²SCAN-D4": -0.4, "ωB97M(2)": -3.9, "CCSD(T)": -3.6}, "spread_across_methods_in_powers_of_ten": 3.5, "in_ωB97M-V": {"set_by": "the products' parting", "ΔH_kJ_per_mol": 273, "log10_of_the_prefactor_of_exp(−ΔH/RT)_per_s": 17.8}}}, "species": [{"species": "SnMe(NH2)3", "name": "triamido(methyl)tin", "formula": "CH9N3Sn", "spin": "singlet", "starts_relaxed": {"by the learned potential": 32, "by DFT, until clearly higher": 3}, "in_PBE0-D3(BJ)": {"bonds_to_the_centre": [{"ligand": "Me", "count": 1, "distances_Å": {"Sn–C": 2.133}, "bond_order": 0.84, "relaxed_force_constant_N_per_m": 219, "ligand's_intrinsic_charge_e": -0.28}, {"ligand": "NH2", "count": 1, "distances_Å": {"Sn–N": 2.021}, "bond_order": 0.84, "relaxed_force_constant_N_per_m": 271, "ligand's_intrinsic_charge_e": -0.38}, {"ligand": "NH2", "count": 2, "distances_Å": {"Sn–N": 2.032}, "bond_order": 0.81, "relaxed_force_constant_N_per_m": 256, "ligand's_intrinsic_charge_e": -0.4}], "angles_degrees": {"C–Sn–N": [108, 121], "N–Sn–N": [101, 120]}, "centre's_charge_e": {"intrinsic": 1.47, "Bader": 2.02}, "dipole_moment_D": 1.38, "highest_filled_level_eV": -6.76, "orbital_gap_eV": 6.08, "zero_point_energy_kJ_per_mol": 293.9, "entropy_at_298_K_J_per_mol_K": 407, "strongest_harmonic_infrared_bands_[cm⁻¹,km/mol]": [[510, 305], [521, 86], [546, 99], [618, 94], [1558, 63]], "atoms_Å": "Sn 0.000 0.000 0.000; C 1.120 0.837 -1.611; H 0.952 0.256 -2.516; H 2.184 0.825 -1.375; H 0.807 1.867 -1.778; N -2.015 -0.127 -0.104; H -2.485 0.766 -0.166; H -2.356 -0.717 -0.850; N 0.219 1.220 1.611; H 1.175 1.444 1.850; H -0.234 0.873 2.446; N 0.493 -1.966 0.147; H 0.043 -2.438 0.920; H 1.484 -2.155 0.206"}}, {"species": "Sn(NH2)3", "name": "triamidotin", "formula": "H6N3Sn", "spin": "doublet", "⟨S²⟩_in_ωB97M-V": 0.758, "starts_relaxed": {"by the learned potential": 32, "by DFT, until clearly higher": 1}, "in_PBE0-D3(BJ)": {"bonds_to_the_centre": [{"ligand": "NH2", "count": 3, "distances_Å": {"Sn–N": 2.049}, "bond_order": 0.9, "relaxed_force_constant_N_per_m": 229, "ligand's_intrinsic_charge_e": -0.35}], "angles_degrees": {"N–Sn–N": [102]}, "centre's_charge_e": {"intrinsic": 1.05, "Bader": 1.49}, "centre's_intrinsic_spin_population": 0.5, "dipole_moment_D": 2.13, "highest_filled_level_eV": -5.59, "orbital_gap_eV": 2.64, "zero_point_energy_kJ_per_mol": 197.7, "entropy_at_298_K_J_per_mol_K": 360, "strongest_harmonic_infrared_bands_[cm⁻¹,km/mol]": [[522, 143], [538, 77], [616, 84], [624, 161], [1552, 78]], "atoms_Å": "Sn 0.000 0.000 0.000; N 0.830 1.448 -1.190; H 1.823 1.349 -1.354; H 0.374 1.498 -2.094; N -0.260 0.990 1.775; H 0.408 1.744 1.884; H -0.202 0.408 2.600; N -1.914 -0.113 -0.720; H -2.598 -0.089 0.028; H -2.112 -0.926 -1.289"}}, {"species": "Me", "name": "methyl radical", "formula": "CH3", "smiles": "[CH3]", "spin": "doublet", "⟨S²⟩_in_ωB97M-V": 0.753}], "run_times": ["search over shapes, conformers and spins, with the learned potential OrbMol-v2, 3 runs (4 to 14 atoms): 14 to 103 s each on 4 vCPUs (AMD EPYC).", "PBE0-D3(BJ) relaxations and vibrations, in the DFT code, 3 runs (4 to 14 atoms): 14 to 308 s each on 4 vCPUs (AMD EPYC, Intel Xeon).", "single points in four functionals, with PBE0's charges and bond orders, in the DFT code, 3 runs (4 to 14 atoms): 15 to 122 s each on 4 vCPUs (AMD EPYC).", "PBE0 single points without and with spin–orbit coupling, in the DFT code, 3 runs (4 to 14 atoms): 3 to 50 s each on 4 vCPUs (AMD EPYC).", "CCSD(T) in a triple-zeta basis, and MP2 in a quadruple-zeta one, in the DFT code, 2 runs (10 to 14 atoms): 84 to 93 s each on 16 vCPUs (AMD EPYC).", "CCSD(T) in a triple-zeta basis, and MP2 in a quadruple-zeta one, in the DFT code (4 atoms): 4 s on 4 vCPUs (AMD EPYC).", "PBE0-D3(BJ) single points of the two unrelaxed fragments, in the DFT code (10 atoms): 8 s on 4 vCPUs (AMD EPYC)."]}